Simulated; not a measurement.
{"formula": "KLiS", "space_group": "P4/nmm", "property": "elastic stiffness", "method": {"name": "r²SCAN, from the stresses under strains of about 1% with the atoms relaxed, at 0 K", "program": "dft", "known_error": "In our tests of r²SCAN on semiconductors and insulators without moments, the bulk modulus was typically 6% from the measured one (167 crystals), and the shear modulus 4%, mostly too high (57)."}, "notes": ["The constants are the independent ones, in Voigt's notation, with x along a and y in the plane of a and b.", "The first three moduli are a polycrystal's, as Hill's means of Reuss's and Voigt's bounds, and they give the sound speeds and the Debye temperature. The hydrostatic bulk modulus is a single crystal's, in the limit of zero pressure. The minimum conductivity is Cahill's estimate of what vibrations alone would carry in the same solid fully disordered, at high temperature, and isn't the crystal's.", "An elastically stable crystal can still have unstable vibrations.", "The remaining notes are on the crystal's structure and ground state.", "The gap in r²SCAN is typically 20 to 30% too narrow, by our tests."], "caution": "The crystal's structure or ground state is in some doubt; see the notes after the results.", "structure": {"origin_choice": 2, "cell": {"a": 4.309, "c": 6.956}, "sites": [["K", "2c", 0.25, 0.25, 0.3404], ["Li", "2a", 0.75, 0.25, 0], ["S", "2c", 0.25, 0.25, 0.8121]], "relaxed_in": "r²SCAN", "starting_structure": "a calculated one from the Materials Project"}, "values": {"bulk_modulus_GPa": 30.6, "shear_modulus_GPa": 19.1, "young_modulus_GPa": 47.4, "poisson_ratio": 0.24, "elastically_stable": true, "elastic_constants_GPa": {"C11": 61.7, "C12": 12.8, "C13": 20.1, "C33": 47.1, "C44": 15.4, "C66": 28.9}, "density_g_per_cm3": 2.01, "hydrostatic_bulk_modulus_GPa": 30.6, "bulk_modulus_bounds_GPa": [30.6, 30.7], "shear_modulus_bounds_GPa": [18.3, 19.8], "universal_anisotropy_index": 0.4, "bulk_over_shear_modulus": 1.61, "young_moduli_along_x_y_z_GPa": [52.8, 52.8, 36.3], "linear_compressibilities_along_x_y_z_per_TPa": [10.0, 10.0, 12.7], "longitudinal_sound_speed_km_per_s": 5.28, "transverse_sound_speed_km_per_s": 3.08, "mean_sound_speed_km_per_s": 3.42, "debye_temperature_K": 366, "minimum_lattice_thermal_conductivity_W_per_m_K": 0.82}, "ground_state": {"method": "r²SCAN", "program": "dft", "energy_above_hull_meV_per_atom": 0, "magnetic_order": "none"}, "notes_on_the_results": {"notes": ["The remaining notes are on the crystal's structure and ground state.", "Learned potentials relaxed some other structures of this formula and put them higher, and DFT didn't calculate them, so one may still be lower."]}, "run_times": {"this_property": ["r²SCAN relaxation in a fixed cell for the elastic constants, 5 runs (6 atoms, 150 k-points): from 5 s to 11 s (both of those: 3 steps) on 4 vCPUs, summing to 40 s."]}}